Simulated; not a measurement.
{"material": "amorphous Hf₇₃Lu₂₇ oxide", "nominal_atomic_percent": {"Hf": 25.48, "Lu": 9.42, "O": 65.1}, "how_its_cells_were_made": "The learned potential PET-MAD-S 1.6 cooled 6 melts of about 102 atoms (starting temperature 4200 to 4500 K) at 93 to 99 K/ps, with its pressure corrected to DFT's, to 45% of their starting temperature, and then to 300 K in a few ps. VASP, in r²SCAN+rVV10 without spin, then relaxed each glass's atoms and volume at 0 K. Springs kept the hot anions from pairing. So fast a quench leaves more disorder than a real glass has, and the composition may really crystallise or unmix.", "cell": "Number 5 of 6. One cell's values scatter about the glass's.", "atoms_in_the_cell": {"Hf": 25, "Lu": 10, "O": 65}, "structure": {"method": "A learned potential's quench, last relaxed in r²SCAN+rVV10 by our DFT code.", "cubic_cell_side_angstrom": 11.051, "positions_angstrom": {"Hf": [[8.24, 9.85, 7.52], [10.61, 6.96, 8.1], [4.37, 10.17, 1.02], [10.48, 0.88, 3.2], [9.97, 8.84, 3.93], [5.23, 5.02, 5.47], [1.84, 7.05, 5.42], [6.97, 7.73, 2.41], [2.3, 10.63, 4.34], [5.5, 9.89, 5.03], [0.6, 8.14, 0.63], [3.71, 2.24, 6.57], [9.39, 3.82, 8.5], [0.65, 5.01, 10.54], [10.29, 0.6, 10.64], [0.34, 3.66, 5.33], [2.55, 5.35, 7.97], [5.37, 3.93, 9.12], [7.6, 9.2, 10.68], [7.41, 0.54, 2.42], [7.35, 1.46, 9.74], [5.09, 4.61, 1.89], [0.13, 1.07, 7.05], [8.1, 3.93, 3.34], [3.73, 7.49, 2.72]], "Lu": [[5.37, 7.61, 7.73], [1.75, 2.82, 1.94], [7.99, 5.29, 0.33], [4.59, 1.77, 3.4], [10.87, 5.86, 3.02], [4.99, 10.67, 8.87], [2.62, 9.5, 7.4], [2.58, 1.73, 9.71], [8.37, 6.31, 5.72], [3.9, 7.13, 10.59]], "O": [[9.09, 5.6, 7.62], [9.3, 1.88, 9.28], [8.77, 2.03, 3.13], [8.91, 10.28, 9.64], [3.25, 3.54, 8.54], [1.98, 6.89, 3.46], [3.66, 6.27, 6.45], [7.13, 4.6, 4.94], [9.65, 10.98, 6.79], [3.75, 6.0, 1.33], [7.4, 3.55, 9.06], [2.21, 6.12, 9.8], [10.98, 9.94, 0.26], [6.9, 8.6, 8.86], [3.4, 0.71, 7.96], [4.64, 5.88, 8.89], [5.55, 8.28, 3.77], [4.65, 5.78, 3.66], [1.41, 5.19, 6.12], [5.32, 2.0, 9.71], [2.57, 8.39, 0.9], [1.4, 10.78, 6.25], [6.92, 0.36, 8.15], [7.19, 9.45, 5.9], [1.52, 3.28, 10.89], [1.39, 7.61, 7.46], [0.73, 6.06, 1.11], [5.89, 4.66, 11.04], [4.15, 3.3, 4.88], [7.47, 9.59, 1.72], [0.92, 4.01, 3.43], [3.86, 8.74, 9.14], [0.47, 10.16, 3.65], [2.35, 1.19, 3.15], [0.67, 0.87, 9.09], [6.36, 3.04, 2.69], [9.73, 4.56, 10.33], [5.28, 3.64, 7.09], [3.98, 0.55, 5.26], [3.8, 3.12, 1.83], [6.38, 6.51, 6.34], [3.35, 0.09, 10.73], [6.04, 10.42, 10.69], [10.76, 7.34, 10.0], [9.33, 8.15, 7.2], [8.25, 0.99, 0.49], [10.25, 2.93, 6.94], [9.29, 4.78, 1.97], [9.02, 10.58, 3.4], [0.01, 1.67, 4.87], [5.43, 0.58, 1.78], [0.44, 4.98, 8.46], [1.79, 2.54, 6.48], [5.18, 8.2, 1.14], [6.93, 5.65, 2.26], [6.34, 0.41, 4.13], [10.48, 7.99, 2.27], [8.35, 7.59, 3.89], [3.59, 9.75, 2.95], [11.05, 1.45, 1.34], [2.86, 8.8, 5.31], [9.71, 4.73, 4.67], [4.77, 9.54, 6.92], [7.85, 7.36, 0.42], [10.88, 7.34, 5.01]]}}, "density": {"method": "The volume that VASP's r²SCAN+rVV10 gave after the learned potential's quench.", "known_error": "It was 4% from the measured density (root mean square) in 45 oxide glasses and dense films.", "g_per_cm3": 8.92}, "thermal_conductivity": {"method": "Calculated by the harmonic theory of Allen and Feldman, in r²SCAN+rVV10 without spin, by our plane-wave PAW DFT code. That relaxed the cell's atoms again at its volume, to 0.003 eV/Å, and found its force constants by perturbation theory, at 500 eV and Γ. They were interpolated to 4×4×4 wavevectors, with the long-ranged forces of the Born charges. A mode's diffusivity sums its couplings to the others by the heat flux, and we gave that sum's delta function a Gaussian's standard deviation of 1 meV, which is four spacings of the lower half of the modes. The modes have Bose–Einstein statistics, and the structure is frozen at every temperature. Anharmonicity, the long free paths of sound waves, any electrons' heat and a film's interfaces are left out.", "known_error": "It usually reads low, and it failed its check on films. For about 55 bulk oxide glasses at room temperature, it gave a median 0.8 of the measured value, and 0.65 to 1.1 for eight in ten. About a quarter of those were measured as diffusivities, which we multiplied by our own heat capacities. For 19 oxide and nitride films the median was 0.8 too, but that range was 0.5 to 1.6, and it predicted the changes between one laboratory's films no better than assuming none. In–Zn and In–Ga–Zn oxides read 0.45 to 0.75, and no oxide of Hf or Zr could be checked. Other temperatures are nearly unchecked, and the cold values can be much lower still, as Si₃N₄'s was at 100 K.", "at_300_k_w_per_m_k": 0.778, "along_x_y_and_z_at_300_k_w_per_m_k": [0.787, 0.759, 0.789], "by_temperature_w_per_m_k": {"100 K": 0.412, "150 K": 0.55, "200 K": 0.652, "250 K": 0.726, "300 K": 0.778, "400 K": 0.844, "500 K": 0.881, "600 K": 0.903}}, "dielectric_response": {"method": "Perturbation theory in r²SCAN+rVV10 by our DFT code, on a shifted 2×2×2 mesh, with the ions' part from the harmonic modes at Γ. One soft mode can dominate that part in a cell.", "known_error": "These weren't themselves checked against measurements. In 356 oxide cells both constants were a median 2% above those of a method in VASP, whose static constant erred by about 25% against measured oxides. That one was 1.6 to 1.8 times too high for five of nine films with much La or Zr, and only 0.4 to 0.6 of the four highest measured constants, those of Nb₂O₅, SrTa₂O₆, LaLuO₃ and a bismuth borate.", "electronic_dielectric_constant": 4.07, "static_dielectric_constant": 18.3, "mean_born_charges_e": {"Hf": 4.92, "Lu": 3.73, "O": -2.47}}, "run_times": ["r²SCAN+rVV10 relaxation, perturbation theory with a field and Allen–Feldman sums in our DFT code (100 atoms): 962 s on 16 vCPUs (AMD EPYC)."]}